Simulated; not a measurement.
{"formula": "Sc3Co2Ge7", "space_group": "Cmmm", "property": "optical response and colour of a metal", "method": {"name": "r²SCAN", "program": "dft", "known_error": "In our tests on 21 metals, its reflectance near 633 nm missed the measured one by 4 percentage points in the median, but by 19 to 28 in copper, TiN and AuAl₂, and in an earlier test by 38 in VN."}, "notes": ["The spectrum is that of independent particles, without local fields or spin–orbit coupling. The free electrons' damping isn't calculated, but taken as 0.1 eV. The transitions between bands are smeared by 0.1 eV, and their lifetimes, which would smooth peaks and dips, are left out.", "A reflectance is a flat surface's at normal incidence, and the colour is that of its mirror reflection in daylight. They and ε are means over polarisations. The film is free-standing and has that mean ε, and the sunlight is AM1.5G. The sphere is far smaller than the wavelength, and a value for a range is a mean over photon energy.", "The lowest plasmon is taken as the first energy at which ε₁ rises through zero with an ε₂ under 2, or under 5 if that zero is sharp. The strongest peak of energy loss can lie far higher. Over 8 eV ε₁ often grazes zero, so the plasmon can be many eV wide, and another zero could have counted. Its energy hasn't been tested against measurement.", "The remaining notes are on the crystal's structure and ground state.", "r²SCAN puts the magnetic metals Cr, Fe and Co too low in energy beside many of their compounds, so one that has been made can seem unstable, most of all where that element is among its competing phases."], "structure": {"cell": {"a": 4.106, "b": 24.311, "c": 4.014}, "sites": [["Sc", "2a", 0, 0, 0], ["Sc", "4j", 0, 0.3161, 0.5], ["Co", "4i", 0, 0.1293, 0], ["Ge", "2c", 0.5, 0, 0.5], ["Ge", "4i", 0, 0.221, 0], ["Ge", "4i", 0, 0.4107, 0], ["Ge", "4j", 0, 0.0871, 0.5]], "relaxed_in": "r²SCAN", "starting_structure": "a calculated one from the Alexandria database"}, "values": {"unscreened_plasma_energy_of_free_electrons_eV": 3.78, "least_unscreened_plasma_energy_over_polarisations_eV": 2.27, "polarisation_of_plasmon_and_onset": "along a", "lowest_plasmon_eV": 17.02, "interband_onset_eV": null, "reflectance_percent": {"450 nm": 57, "550 nm": 56, "633 nm": 58, "650 nm": 58}, "permittivity_at_633_nm": {"ε1": 0.59, "ε2": 28}, "interband_ε2": {"0.5 eV": 59, "0.75 eV": 32, "1 eV": 30, "1.25 eV": 27, "1.5 eV": 28, "2 eV": 27, "3 eV": 17, "5 eV": 11}, "colour_CIELAB": {"L*": 80, "a*": 1, "b*": 1, "C*": 1}, "sunlight_absorbed_by_an_opaque_piece_percent": 41, "daylight_through_a_10_nm_film_percent": 18, "width_of_hyperbolic_range_eV": 0.0, "absorption_of_a_small_sphere_in_water_um2_per_um3": {"400 to 700 nm": 12, "700 to 1350 nm": 4.6}, "mean_interband_ε2_from_800_to_2500_nm": 31}, "ground_state": {"method": "r²SCAN", "program": "dft", "energy_above_hull_meV_per_atom": 71, "magnetic_order": "none"}, "notes_on_the_results": {"notes": ["The free electrons' plasma energy is 3.78 eV (4.5 along a, 2.3 along b and 4.2 along c). The plasmon is given for light polarised along a, where the crystal conducts best. That polarisation's ε₁ first rises through zero at 1.16 eV, but with an ε₂ of 28 that is too damped to count as a plasmon. The lowest zero that is sharp, or has little loss, is the plasmon at 17.02 eV.", "For light polarised along a, the ε₂ of the transitions between bands is already over 1 at 0.3 eV, the lowest energy that is looked at, so no onset is given. A clear window, in which it stays under 1 just above the plasmon, is looked for only where the plasmon lies under 5 eV.", "At 633 nm, by axis, ε is −0.84 + 25i along a, −2.4 + 36i along b and 5.0 + 24i along c. Depending on the polarisation, it reflects 58% along a, 64% along b and 53% along c, a contrast of 10 points by the unrounded values.", "The absorption of a small sphere of it in water has no strong, clear peak between 0.5 and 5 eV, but rises to 51 μm² per μm³ by 5 eV. The sphere's plasmon needs ε₁ near −3.5 and a small ε₂.", "From 1.73 eV to 2.41 eV, ε₁ is negative for one polarisation and positive for another, and that is the widest of several such stretches. But to count as hyperbolic it has to be larger in size than ε₂ in both, and no such range is 0.05 eV wide. Within that stretch it comes nearest at 2.04 eV, where ε is −0.85 + 24i along a, −5.8 + 31i along b and 4.6 + 24i along c."]}, "run_times": {"this_property": ["r²SCAN single point with independent-particle optics (12 atoms, 288 k-points, 72-point k-mesh for the optics, 169 bands, k·p interpolation between the k-points): 3.8 min on 4 vCPUs (Intel Xeon)."]}}